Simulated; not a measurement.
{"formula": "CaTi4S8", "space_group": "C2/m", "property": "plasma frequency and Fermi velocity", "method": {"name": "r²SCAN", "program": "The DFT code and BoltzTraP2 26.3.1", "known_error": "In our tests on 28 metals, its plasma frequencies missed the measured ones by 13% in the median and were mostly too high, most of all in the magnets Fe and FeSn, at 1.7 and 2.6 times the measured."}, "notes": ["BoltzTraP2 interpolated the bands from 554 irreducible k-points. The sums over the Fermi surface are at 300 K, without spin–orbit coupling. The plasma frequency is Drude's, unscreened. All electrons are taken to have one mean free path λ, which isn't calculated. Correlations that make electrons heavier are left out.", "These are the figures of the magnetic order that is given, and can change much with that order."], "caution": "The crystal's structure or ground state is in some doubt; see the notes after the results.", "structure": {"cell": {"a": 11.896, "b": 6.867, "c": 9.013, "beta": 130.55}, "sites": [["Ca", "2a", 0, 0, 0], ["Ti", "4h", 0, 0.2576, 0.5], ["Ti", "4i", 0.2571, 0, 0.509], ["S", "4i", 0.0162, 0, 0.7026], ["S", "4i", 0.4785, 0, 0.2885], ["S", "8j", 0.2302, 0.2487, 0.2898]], "relaxed_in": "r²SCAN", "starting_structure": "a calculated one from the Alexandria database"}, "values": {"plasma_frequency_eV": 2.55, "rms_fermi_velocity_1e5_m_per_s": 3.4, "resistivity_times_mean_free_path_1e-16_ohm_m2": 26.6, "lowest_plasma_frequency_eV": 0.28, "highest_plasma_frequency_eV": 3.16, "resistivity_times_mean_free_path_along_best_axis_1e-16_ohm_m2": 17.4, "resistivity_times_mean_free_path_along_worst_axis_1e-16_ohm_m2": null, "spin_polarisation_of_current_percent": 2}, "ground_state": {"method": "r²SCAN", "program": "dft", "energy_above_hull_meV_per_atom": 6, "magnetic_order": "ferrimagnetic", "kind_of_order_is_decided_in_this_method": false}, "notes_on_the_results": {"notes": ["The plasma frequency is 3.16 eV along a, 3.07 along b and 0.28 normal to the ab plane, with a root mean square of 2.55.", "The resistivity times λ is 17.4 × 10⁻¹⁶ Ω m² along a, 18.3 along b and 1500 normal to the ab plane, with a harmonic mean of 26.6. A product of over 999 isn't given as a value, since it is only rough, and the k-mesh's noise can make it far too low.", "The mean plasma frequency is 1.82 eV for the majority spin and 1.78 eV for the minority spin, which add in squares. In these sums the two spins have 0.23 and 0.24 states per eV and atom, with root-mean-square velocities of 3.48 and 3.32 × 10⁵ m/s. With one relaxation time, the current's spin polarisation is 2%, in favour of the majority spin.", "The remaining notes are on the crystal's structure and ground state.", "The crystal lies 6 meV per atom above another structure of this formula, one from the Materials Project in space group R-3m.", "The magnetic order is undecided, since the lowest states are too close to rank with confidence. DFT often gives a metal weak moments that the real one lacks, so this one's may not be real."]}, "run_times": {"this_property": ["r²SCAN single point with band energies, 5 runs (13 atoms, 360 k-points, spin-polarised): from 30 s (bands at 320 k-points) to 58 s (bands at 554 k-points) on 16 vCPUs (AMD EPYC), summing to 3.8 min.", "BoltzTraP2, band interpolation and Boltzmann transport, 3 runs (13 atoms, 12 bands): from 3 s (78 irreducible k-points) to 5 s (554 irreducible k-points) on 4 vCPUs (AMD EPYC), summing to 12 s.", "Together these used 62 vCPU-minutes."]}}